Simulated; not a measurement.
{"formula": "Ca2YMgO", "space_group": "P4/mmm", "property": "optical response and colour of a metal", "method": {"name": "r²SCAN", "program": "dft", "known_error": "In our tests on 21 metals, its reflectance near 633 nm missed the measured one by 4 percentage points in the median, but by 19 to 28 in copper, TiN and AuAl₂, and in an earlier test by 38 in VN."}, "notes": ["The spectrum is that of independent particles, without local fields or spin–orbit coupling. The free electrons' damping isn't calculated, but taken as 0.1 eV. The transitions between bands are smeared by 0.1 eV, and their lifetimes, which would smooth peaks and dips, are left out.", "A reflectance is a flat surface's at normal incidence, and the colour is that of its mirror reflection in daylight. They and ε are means over polarisations. The film is free-standing and has that mean ε, and the sunlight is AM1.5G. The sphere is far smaller than the wavelength, and a value for a range is a mean over photon energy.", "The lowest plasmon is taken as the first energy at which ε₁ rises through zero with an ε₂ under 2, or under 5 if that zero is sharp. The strongest peak of energy loss can lie far higher. Over 8 eV ε₁ often grazes zero, so the plasmon can be many eV wide, and another zero could have counted. Its energy hasn't been tested against measurement."], "values": {"unscreened_plasma_energy_of_free_electrons_eV": 2.74, "least_unscreened_plasma_energy_over_polarisations_eV": 2.18, "polarisation_of_plasmon_and_onset": "along c", "lowest_plasmon_eV": 8.28, "interband_onset_eV": null, "reflectance_percent": {"450 nm": 50, "550 nm": 48, "633 nm": 46, "650 nm": 45}, "permittivity_at_633_nm": {"ε1": 0.7, "ε2": 13}, "interband_ε2": {"0.5 eV": 18, "0.75 eV": 16, "1 eV": 15, "1.25 eV": 15, "1.5 eV": 17, "2 eV": 13, "3 eV": 6.2, "5 eV": 2.5}, "colour_CIELAB": {"L*": 74, "a*": -1, "b*": -2, "C*": 2}, "sunlight_absorbed_by_an_opaque_piece_percent": 52, "daylight_through_a_10_nm_film_percent": 35, "width_of_hyperbolic_range_eV": 0.0, "absorption_of_a_small_sphere_in_water_um2_per_um3": {"400 to 700 nm": 26, "700 to 1350 nm": 8.6}, "mean_interband_ε2_from_800_to_2500_nm": 16}, "structure": {"cell": {"a": 5.107, "c": 4.628}, "sites": [["Ca", "2e", 0, 0.5, 0.5], ["Y", "1a", 0, 0, 0], ["Mg", "1c", 0.5, 0.5, 0], ["O", "1b", 0, 0, 0.5]], "relaxed_in": "r²SCAN", "starting_structure": "a calculated one from the Alexandria database"}, "ground_state": {"method": "r²SCAN", "program": "dft", "energy_above_hull_meV_per_atom": 89, "magnetic_order": "none"}, "notes_on_the_results": {"notes": ["The free electrons' plasma energy is 2.74 eV (2.2 across c and 3.6 along c). The plasmon is given for light polarised along c, where the crystal conducts best. That polarisation's ε₁ first rises through zero at 1.16 eV, but with an ε₂ of 4.6 that is too damped to count as a plasmon. With such a loss a zero counts only if its width is under a fifth of its energy, and this one's width is 0.36 eV. The lowest zero that is sharp, or has little loss, is the plasmon at 8.28 eV. By axis, the lowest plasmons are: 6.74 eV (a zero at 0.52 eV is too damped) across c and none under 8 eV (a zero at 1.16 eV is too damped) along c.", "Up to 8 eV, the mean ε₂ of the transitions between bands has a local peak of 3.9 at 5.8 eV. For light polarised along c, the ε₂ of the transitions between bands is already over 1 at 0.3 eV, the lowest energy that is looked at, so no onset is given. A clear window, in which it stays under 1 just above the plasmon, is looked for only where the plasmon lies under 5 eV.", "At 633 nm, by axis, ε is −1.3 + 14i across c and 4.7 + 9.9i along c. Depending on the polarisation, it reflects 50% across c and 36% along c, a contrast of 14 points.", "Between 0.5 and 5 eV, a small sphere of it in water absorbs with its most prominent peak at 4.36 eV, where its cross-section for each volume is 105 μm² per μm³ and ε is −1.9 + 2.7i for the polarisation that absorbs most. The sphere's plasmon needs ε₁ near −3.5 and a small ε₂.", "From 1.50 eV to 2.28 eV, ε₁ is negative for one polarisation and positive for another, and that is the widest of several such stretches. But to count as hyperbolic it has to be larger in size than ε₂ in both, and no such range is 0.05 eV wide. Within that stretch it comes nearest at 2.08 eV, where ε is −1.6 + 14i across c and 3.7 + 11i along c."]}, "run_times": {"this_property": ["r²SCAN single point with independent-particle optics (5 atoms, 490 k-points, 245-point k-mesh for the optics, 75 bands, k·p interpolation between the k-points): 42 s on 4 vCPUs (AMD EPYC)."]}}